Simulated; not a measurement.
{"formula": "PdAs3", "space_group": "Im-3", "property": "optical response and colour of a metal", "method": {"name": "r²SCAN", "program": "dft", "known_error": "In our tests on 21 metals, its reflectance near 633 nm missed the measured one by 4 percentage points in the median, but by 19 to 28 in copper, TiN and AuAl₂, and in an earlier test by 38 in VN."}, "notes": ["The spectrum is that of independent particles, without local fields or spin–orbit coupling. The free electrons' damping isn't calculated, but taken as 0.1 eV. The transitions between bands are smeared by 0.1 eV, and their lifetimes, which would smooth peaks and dips, are left out.", "A reflectance is a flat surface's at normal incidence, and the colour is that of its mirror reflection in daylight. They and ε are means over polarisations. The film is free-standing and has that mean ε, and the sunlight is AM1.5G. The sphere is far smaller than the wavelength, and a value for a range is a mean over photon energy.", "The lowest plasmon is taken as the first energy at which ε₁ rises through zero with an ε₂ under 2, or under 5 if that zero is sharp. The strongest peak of energy loss can lie far higher. Over 8 eV ε₁ often grazes zero, so the plasmon can be many eV wide, and another zero could have counted. Its energy hasn't been tested against measurement."], "values": {"unscreened_plasma_energy_of_free_electrons_eV": 3.16, "lowest_plasmon_eV": 18.31, "interband_onset_eV": null, "reflectance_percent": {"450 nm": 51, "550 nm": 54, "633 nm": 53, "650 nm": 52}, "permittivity_at_633_nm": {"ε1": 5.9, "ε2": 23}, "interband_ε2": {"0.5 eV": 49, "0.75 eV": 30, "1 eV": 21, "1.25 eV": 20, "1.5 eV": 23, "2 eV": 23, "3 eV": 15, "5 eV": 8.5}, "colour_CIELAB": {"L*": 78, "a*": -2, "b*": 3, "C*": 3}, "sunlight_absorbed_by_an_opaque_piece_percent": 46, "daylight_through_a_10_nm_film_percent": 20, "absorption_of_a_small_sphere_in_water_um2_per_um3": {"400 to 700 nm": 14, "700 to 1350 nm": 5.1}, "mean_interband_ε2_from_800_to_2500_nm": 26}, "structure": {"cell": {"a": 8.695}, "sites": [["Pd", "8c", 0.25, 0.25, 0.25], ["As", "24g", 0, 0.1436, 0.3558]], "relaxed_in": "r²SCAN", "starting_structure": "a calculated one, made by putting other elements into a structure from the Materials Project or the Crystallography Open Database and relaxing it with the learned potential PET-OMat"}, "ground_state": {"method": "r²SCAN", "program": "dft", "energy_above_hull_meV_per_atom": 49, "magnetic_order": "none"}, "notes_on_the_results": {"notes": ["The mean ε₁ first rises through zero at 0.97 eV, but with an ε₂ of 23 that is too damped to count as a plasmon. The lowest zero that is sharp, or has little loss, is the plasmon at 18.31 eV.", "The mean ε₂ of the transitions between bands is already over 1 at 0.3 eV, the lowest energy that is looked at, so no onset is given. A clear window, in which it stays under 1 just above the plasmon, is looked for only where the plasmon lies under 5 eV.", "The absorption of a small sphere of it in water has no strong, clear peak between 0.5 and 5 eV, but rises to 62 μm² per μm³ by 5 eV. The sphere's plasmon needs ε₁ near −3.5 and a small ε₂."]}, "run_times": {"this_property": ["r²SCAN single point with independent-particle optics (16 atoms, 6×6×6 k-mesh, 244 bands, k·p interpolation between the k-points): 2.8 min on 4 vCPUs (Intel Xeon)."]}}